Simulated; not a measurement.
{"molecule": "Nb(NtBu)Br2", "what": "How dibromo(tert-butylimido)niobium ionises, takes up an electron and breaks into ions, in the gas", "formula": "C4H9Br2NNb", "ligands": {"NtBu": "tert-butylimido"}, "about": "Each species is calculated as one molecule in vacuum, in its lowest form found. Molecules are chosen to fill series, and some have never been made.", "series": ["The ions of M(NtBu)Br2, in the gas", "The ions of Nb(NtBu)X2, in the gas", "The ions of Nb(NtBu)Brₙ, in the gas", "Ions by the loss of NtBu from M(NtBu)Br2, in the gas", "Ions by the loss of NtBu from Nb(NtBu)X2, in the gas", "Ions by the loss of NtBu from Nb(NtBu)Brₙ, in the gas", "Ions by the loss of Br from M(NtBu)Br2, in the gas", "Ions by the loss of X from Nb(NtBu)X2, in the gas", "Ions by the loss of Br from Nb(NtBu)Brₙ, in the gas"], "method": {"program": "PySCF 2.15.1, with density fitting. Our own code converges most of its orbitals, by direct minimisation, moves the atoms, and does some of its sums in a faster order.", "structures": "Relaxed in ωB97X-D3(BJ) and def2-TZVP (def2-SVP on C and H past 12 atoms), with core potentials beyond Kr, and with diffuse s and p functions for an anion. Differences of its forces gave the harmonic vibrations. Hirshfeld's charges and spins rest on spherical, spin-restricted Hartree–Fock atoms in their ground configurations, with fractional fillings.", "search": "A neutral's shapes, conformers and spins were searched with the learned potential OrbMol-v2, and then with DFT. Each ion was relaxed in its likely spins, first in def2-SVP, from the neutral's structure, from forms that the potential proposed and, with up to 8 atoms, from stretched and bent ones. It's the lowest form that any start reached, even if its bonds changed. Other isomers weren't searched for, and may lie lower.", "energies": "Differences of single points on those structures, with all electrons and scalar relativity (X2C), in x2c-TZVPPall with diffuse s, p and d functions (on H, x2c-TZVPall with a diffuse s). Each electronic state is the lowest found in ωB97X-D3(BJ), and the other methods start from it. Open shells are unrestricted, and so is a singlet where that was found to lower it. The main method is ωB97M-V, whose VV10 term is added after convergence, and B2GP-PLYP is a double hybrid. Each species has the spin that is lowest in ωB97M-V, unless all three other functionals put another lower. PBE0, and r²SCAN more so, tend to spread a hole or an extra electron too widely, which makes such ions too stable. An anion counts only if it holds its electron, in ωB97M-V and at its own structure, since the energy of one that doesn't depends on the basis.", "shared_terms": "Every method's value includes the same spin–orbit shift, from two-component X2C with Boettger's screening, in a split-valence basis, with 30% exact and 70% non-collinear Slater exchange, whose spin part is scaled where a transition metal's spin would otherwise change. In tests that scaling itself lowered a state by up to 0.14 eV (2% of an ionisation energy), and which states had it isn't recorded. The shift can also miss much of a degenerate level's lowering, which matters most in small radicals of heavy metals. Adiabatic values and thresholds are for 0 K, with the same unscaled zero-point energies. Vertical ones have none. An affinity is positive where the anion lies below the neutral.", "neutrals_whose_search_was_refined_in_PBE0-D3(BJ)_in_dft": ["Nb(NtBu)Br2", "NbBr2"]}, "checks_against_measurements": ["On 24 measured vertical ionisation energies of transition metals' compounds (d⁰ and d¹⁰ halides and oxides, metallocenes and two carbonyls), ωB97M-V is off by a mean of 0.22 eV (2.3%), which passes the limit of 5% that was set beforehand, as do its trends. It had no case like this one, so this counts as unchecked.", "On 23 measured adiabatic ionisation energies of transition metals' compounds (small oxides, carbonyls, Cp compounds and three monofluorides), ωB97M-V is off by a mean of 0.22 eV (2.9%), which passes the limit of 5% that was set beforehand, as do its trends. It had no case like this one, so this counts as unchecked.", "On 36 measured adiabatic electron affinities of transition metals' compounds (mostly oxides and carbonyls, with only two halides), ωB97M-V is off by a mean of 0.20 eV (9.8%), which passes the limit of 12% that was set beforehand, as do its trends. It had no case like this one, so this counts as unchecked.", "On 14 measured vertical detachment energies (two thirds of them of metal halides' closed-shell anions), ωB97M-V is off by a mean of 0.13 eV (2.7%), but that is too few to judge. It gave no value for 1 more. Its mean signed error is -2.0%, and its largest is 0.22 eV. Its differences between related molecules are 17% off, and 5 of the 5 that are clearly not zero have the right sign. The other methods' mean errors are PBE0-D3(BJ) 11.1% on 14, r²SCAN-D4 15.0% on 14, B2GP-PLYP-D3(BJ) 5.4% on 14, CCSD(T) 1.2% on 14.", "On 16 measured thresholds of dissociative ionisation (of halomethanes, three hydrides and three carbonyls), ωB97M-V is off by a mean of 0.25 eV (2.1%), which passes the limit of 3% that was set beforehand, as do its trends. It had no case like this one, so this counts as unchecked.", "Vertical affinities and the other thresholds have no check of their own."], "check_of_the_search": "120 of these molecules, of up to 25 atoms, were drawn at random and calculated again from other starts, with twice the search. Of 63 main-group ones, 59 kept their ionisation energies and adiabatic affinity within 0.05 eV (about 0.5% of an ionisation energy), and in 1 a value changed by over 0.2 eV or only one search found the ion. Of 57 with a transition metal, 54 kept their ionisation energies and adiabatic affinity within 0.05 eV (about 0.5% of an ionisation energy), and in none a value changed by over 0.2 eV or only one search found the ion.", "check_in_a_second_code": "Psi4 1.11 repeated ωB97M-V's single points for 56 small molecules drawn at random, from its own first guess and with no search for the electronic state. Of 99 adiabatic ionisation energies and affinities, 88 agree within 0.02 eV (about 0.2% of an ionisation energy, or 1% of an affinity), and 9 differ by over 0.1 eV. In 8 of those Psi4's total energies are the higher, as they would be if it stopped in a higher state. The median difference is 0.3 meV. ", "doubts": ["Some of these results are doubtful; see the notes after them."], "ionisation": {"vertical_ionisation_energy": {"eV": {"ωB97M-V": 7.96, "PBE0-D3(BJ)": 7.85, "r²SCAN-D4": 7.78, "B2GP-PLYP-D3(BJ)": 7.71}, "agreement": "They agree on its sign, and span 0.25 eV (3% of ωB97M-V's).", "of_which_eV": {"spin–orbit": -0.01}}, "adiabatic_ionisation_energy": {"eV": {"ωB97M-V": 7.59, "PBE0-D3(BJ)": 7.43, "r²SCAN-D4": 7.38, "B2GP-PLYP-D3(BJ)": 7.28}, "agreement": "They agree on its sign, and span 0.31 eV (4% of ωB97M-V's).", "of_which_eV": {"zero-point": 0.02, "spin–orbit": 0.0}}, "the_ion's_relaxation_from_the_neutral's_structure_in_ωB97M-V_eV": -0.4, "the_orbital_that_is_emptied_in_ωB97M-V": {"percent_on": {"Nb 4d": 74, "Nb 5s": 18, "beyond the free atoms' filled and partly filled shells": 4}, "rms_radius_Å": 1.4, "without_that_electron_it_is_a": "singlet"}}, "attachment": {"vertical_electron_affinity": {"eV": {"ωB97M-V": 1.54, "PBE0-D3(BJ)": 1.41, "r²SCAN-D4": 1.4, "B2GP-PLYP-D3(BJ)": 1.33}, "agreement": "They agree on its sign, and span 0.21 eV (14% of ωB97M-V's).", "of_which_eV": {"spin–orbit": 0.0}}, "adiabatic_electron_affinity": {"eV": {"ωB97M-V": 1.86, "PBE0-D3(BJ)": 1.79, "r²SCAN-D4": 1.71, "B2GP-PLYP-D3(BJ)": 1.62}, "agreement": "They agree on its sign, and span 0.24 eV (13% of ωB97M-V's).", "of_which_eV": {"zero-point": 0.04, "spin–orbit": -0.01}}, "anion's_vertical_detachment_energy": {"eV": {"ωB97M-V": 2.07, "PBE0-D3(BJ)": 2.01, "r²SCAN-D4": 1.9, "B2GP-PLYP-D3(BJ)": 1.84}, "agreement": "They agree on its sign, and span 0.23 eV (11% of ωB97M-V's).", "of_which_eV": {"spin–orbit": -0.01}}, "the_ion's_relaxation_from_the_neutral's_structure_in_ωB97M-V_eV": -0.29, "the_extra_electron's_orbital_in_the_relaxed_anion_in_ωB97M-V": {"percent_on": {"Nb 4d": 83, "Br 4p": 13}, "rms_radius_Å": 1.5, "without_that_electron_it_is_a": "doublet"}}, "breaking": {"a_threshold_is": "The least energy that an electron has to bring, for two parts at rest in their lowest forms. An ion can appear later than that, since no barrier or rate of breaking is calculated, and attachment happens only at the molecule's resonances, which aren't calculated either. A negative threshold means that the step gives out energy. To break a bond into neutrals or an ion pair, an electron usually has to excite the molecule first, which can take several eV more than the energy given. Only the breaks that are listed were calculated, and another, such as one within a ligand or the loss of H2 or HX, may need less.", "breaks": [{"parts": [{"species": "NbBr2", "name": "niobium dibromide", "spins": {"NbBr2": "quartet", "NbBr2⁺": "triplet", "NbBr2⁻": "quintet"}, "in_ωB97M-V_eV": {"adiabatic ionisation energy": 7.92, "adiabatic electron affinity": 1.65}}, {"species": "NtBu", "name": "tert-butylnitrene", "spins": {"NtBu": "triplet", "NtBu⁺": "doublet", "NtBu⁻": "doublet"}, "in_ωB97M-V_eV": {"adiabatic ionisation energy, to NtBu⁺ (rearranged)": 6.0, "adiabatic electron affinity": 0.28}, "notes": ["NtBu⁺ has 1 stretched or broken C–C bond (2.60 Å) and 1 new C–N contact at a bonding distance (1.42 Å)."]}], "thresholds": [{"bond dissociation energy at 0 K": "Nb(NtBu)Br2 → NbBr2 + NtBu", "eV": {"ωB97M-V": 5.3, "PBE0-D3(BJ)": 5.25, "r²SCAN-D4": 5.32, "B2GP-PLYP-D3(BJ)": 5.79}, "agreement": "They agree on its sign, and span 0.54 eV (10% of ωB97M-V's).", "of_which_eV": {"zero-point": -0.11, "spin–orbit": 0.0}}, {"dissociative ionisation": "e⁻ + Nb(NtBu)Br2 → NbBr2⁺ + NtBu + 2 e⁻", "eV": {"ωB97M-V": 13.22, "PBE0-D3(BJ)": 13.13, "r²SCAN-D4": 13.14, "B2GP-PLYP-D3(BJ)": 13.62}, "agreement": "They agree on its sign, and span 0.49 eV (4% of ωB97M-V's).", "of_which_eV": {"zero-point": -0.1, "spin–orbit": -0.01}, "dissociation_energy_of_Nb(NtBu)Br2⁺_into_these_in_ωB97M-V_eV": 5.63}, {"dissociative ionisation": "e⁻ + Nb(NtBu)Br2 → NbBr2 + NtBu⁺ (rearranged) + 2 e⁻", "eV": {"ωB97M-V": 11.3, "PBE0-D3(BJ)": 11.17, "r²SCAN-D4": 11.22, "B2GP-PLYP-D3(BJ)": 11.8}, "agreement": "They agree on its sign, and span 0.63 eV (6% of ωB97M-V's).", "of_which_eV": {"zero-point": -0.11, "spin–orbit": 0.0}, "dissociation_energy_of_Nb(NtBu)Br2⁺_into_these_in_ωB97M-V_eV": 3.71}, {"dissociative attachment": "e⁻ + Nb(NtBu)Br2 → NbBr2⁻ + NtBu", "eV": {"ωB97M-V": 3.64, "PBE0-D3(BJ)": 3.56, "r²SCAN-D4": 3.66, "B2GP-PLYP-D3(BJ)": 4.23}, "agreement": "They agree on its sign, and span 0.67 eV (18% of ωB97M-V's).", "of_which_eV": {"zero-point": -0.12, "spin–orbit": -0.05}, "dissociation_energy_of_Nb(NtBu)Br2⁻_into_these_in_ωB97M-V_eV": 5.5}, {"dissociative attachment": "e⁻ + Nb(NtBu)Br2 → NbBr2 + NtBu⁻", "eV": {"ωB97M-V": 5.02, "PBE0-D3(BJ)": 5.05, "r²SCAN-D4": 5.03, "B2GP-PLYP-D3(BJ)": 5.55}, "agreement": "They agree on its sign, and span 0.53 eV (11% of ωB97M-V's).", "of_which_eV": {"zero-point": -0.19, "spin–orbit": 0.0}, "dissociation_energy_of_Nb(NtBu)Br2⁻_into_these_in_ωB97M-V_eV": 6.88}, {"ion pair": "e⁻ + Nb(NtBu)Br2 → NbBr2⁻ + NtBu⁺ (rearranged) + e⁻", "eV": {"ωB97M-V": 9.65, "PBE0-D3(BJ)": 9.49, "r²SCAN-D4": 9.56, "B2GP-PLYP-D3(BJ)": 10.23}, "agreement": "They agree on its sign, and span 0.74 eV (8% of ωB97M-V's).", "of_which_eV": {"zero-point": -0.12, "spin–orbit": -0.05}}]}, {"parts": [{"species": "Nb(NtBu)Br", "name": "bromo(tert-butylimido)niobium", "spins": {"Nb(NtBu)Br": "triplet", "Nb(NtBu)Br⁺": "doublet", "Nb(NtBu)Br⁻": "quartet"}, "in_ωB97M-V_eV": {"adiabatic ionisation energy": 6.79, "adiabatic electron affinity": 1.48}}, {"species": "Br", "name": "bromine atom", "spins": {"Br": "doublet", "Br⁺": "triplet", "Br⁻": "singlet"}, "in_ωB97M-V_eV": {"adiabatic ionisation energy": 11.71, "adiabatic electron affinity": 3.23}}], "thresholds": [{"bond dissociation energy at 0 K": "Nb(NtBu)Br2 → Nb(NtBu)Br + Br", "eV": {"ωB97M-V": 4.23, "PBE0-D3(BJ)": 4.27, "r²SCAN-D4": 4.37, "B2GP-PLYP-D3(BJ)": 4.44}, "agreement": "They agree on its sign, and span 0.21 eV (5% of ωB97M-V's).", "of_which_eV": {"zero-point": -0.03, "spin–orbit": -0.15}}, {"dissociative ionisation": "e⁻ + Nb(NtBu)Br2 → Nb(NtBu)Br⁺ + Br + 2 e⁻", "eV": {"ωB97M-V": 11.01, "PBE0-D3(BJ)": 11.02, "r²SCAN-D4": 11.09, "B2GP-PLYP-D3(BJ)": 11.06}, "agreement": "They agree on its sign, and span 0.08 eV (1% of ωB97M-V's).", "of_which_eV": {"zero-point": -0.02, "spin–orbit": -0.15}, "dissociation_energy_of_Nb(NtBu)Br2⁺_into_these_in_ωB97M-V_eV": 3.43}, {"dissociative ionisation": "e⁻ + Nb(NtBu)Br2 → Nb(NtBu)Br + Br⁺ + 2 e⁻", "eV": {"ωB97M-V": 15.94, "PBE0-D3(BJ)": 16.02, "r²SCAN-D4": 16.18, "B2GP-PLYP-D3(BJ)": 16.11}, "agreement": "They agree on its sign, and span 0.24 eV (2% of ωB97M-V's).", "of_which_eV": {"zero-point": -0.03, "spin–orbit": -0.2}, "dissociation_energy_of_Nb(NtBu)Br2⁺_into_these_in_ωB97M-V_eV": 8.35}, {"dissociative attachment": "e⁻ + Nb(NtBu)Br2 → Nb(NtBu)Br⁻ + Br", "eV": {"ωB97M-V": 2.75, "PBE0-D3(BJ)": 2.77, "r²SCAN-D4": 2.87, "B2GP-PLYP-D3(BJ)": 3.07}, "agreement": "They agree on its sign, and span 0.32 eV (12% of ωB97M-V's).", "of_which_eV": {"zero-point": -0.07, "spin–orbit": -0.14}, "dissociation_energy_of_Nb(NtBu)Br2⁻_into_these_in_ωB97M-V_eV": 4.61}, {"dissociative attachment": "e⁻ + Nb(NtBu)Br2 → Nb(NtBu)Br + Br⁻", "eV": {"ωB97M-V": 1.0, "PBE0-D3(BJ)": 1.01, "r²SCAN-D4": 1.04, "B2GP-PLYP-D3(BJ)": 1.2}, "agreement": "They agree on its sign, and span 0.20 eV (20% of ωB97M-V's).", "of_which_eV": {"zero-point": -0.03, "spin–orbit": 0.01}, "dissociation_energy_of_Nb(NtBu)Br2⁻_into_these_in_ωB97M-V_eV": 2.86}, {"ion pair": "e⁻ + Nb(NtBu)Br2 → Nb(NtBu)Br⁺ + Br⁻ + e⁻", "eV": {"ωB97M-V": 7.78, "PBE0-D3(BJ)": 7.76, "r²SCAN-D4": 7.76, "B2GP-PLYP-D3(BJ)": 7.83}, "agreement": "They agree on its sign, and span 0.07 eV (1% of ωB97M-V's).", "of_which_eV": {"zero-point": -0.02, "spin–orbit": 0.0}}]}], "notes": ["In ωB97M-V the lowest dissociative ionisation here is e⁻ + Nb(NtBu)Br2 → Nb(NtBu)Br⁺ + Br + 2 e⁻, at 11.01 eV. It's the lowest in the other methods too.", "In ωB97M-V the lowest dissociative attachment here is e⁻ + Nb(NtBu)Br2 → Nb(NtBu)Br + Br⁻, at 1.00 eV. It's the lowest in the other methods too."]}, "structures": [{"species": "Nb(NtBu)Br2", "spin": "doublet", "⟨S²⟩_in_ωB97M-V": 0.76, "in_ωB97X-D3(BJ)": {"parts": [{"part": "Nb", "count": 1, "Hirshfeld_charge_e": 0.61, "Hirshfeld_spin": 1.0}, {"part": "NtBu", "count": 1, "distances_Å": {"Nb–N": 1.718}, "Hirshfeld_charge_e": -0.17, "Hirshfeld_spin": -0.03}, {"part": "Br", "count": 2, "distances_Å": {"Nb–Br": 2.457}, "Hirshfeld_charge_e": -0.22, "Hirshfeld_spin": 0.01}], "angles_degrees": {"Br–Nb–Br": [135], "Br–Nb–N": [112]}, "zero_point_energy_eV": 3.507, "atoms_Å": "Nb 0.000 0.000 0.000; C 0.530 3.824 -0.552; C -0.739 2.987 -0.758; C -1.863 3.463 0.171; C -1.185 3.028 -2.225; N -0.420 1.612 -0.422; H 0.334 4.879 -0.800; H 0.864 3.767 0.495; H 1.343 3.458 -1.198; H -2.761 2.841 0.039; H -2.126 4.509 -0.051; H -1.547 3.395 1.223; H -0.384 2.654 -2.881; H -2.078 2.403 -2.375; H -1.428 4.060 -2.521; Br -0.624 -0.552 2.311; Br 1.335 -1.108 -1.741"}}, {"species": "Nb(NtBu)Br2⁺", "spin": "singlet", "spins_relaxed": ["singlet", "triplet"], "starts_relaxed": {"by the learned potential": 30, "by DFT": 4}, "in_ωB97X-D3(BJ)": {"parts": [{"part": "Nb", "count": 1, "Hirshfeld_charge_e": 0.96}, {"part": "NtBu", "count": 1, "distances_Å": {"Nb–N": 1.689}, "Hirshfeld_charge_e": 0.07}, {"part": "Br", "count": 2, "distances_Å": {"Nb–Br": 2.371}, "Hirshfeld_charge_e": -0.02}], "angles_degrees": {"Br–Nb–Br": [109], "Br–Nb–N": [104]}, "zero_point_energy_eV": 3.528, "atoms_Å": "Nb 0.000 0.000 0.000; C 0.851 3.680 -0.541; C -0.540 3.040 -0.595; C -1.429 3.504 0.563; C -1.215 3.257 -1.955; N -0.351 1.593 -0.438; H 0.751 4.769 -0.659; H 1.339 3.481 0.425; H 1.493 3.302 -1.351; H -2.410 3.004 0.535; H -1.592 4.588 0.480; H -0.952 3.301 1.533; H -0.583 2.885 -2.775; H -2.195 2.759 -1.996; H -1.373 4.335 -2.107; Br -1.063 -0.249 2.105; Br 2.353 0.005 0.297"}}, {"species": "Nb(NtBu)Br2⁻", "spin": "triplet", "⟨S²⟩_in_ωB97M-V": 2.01, "spins_relaxed": ["singlet", "triplet"], "electronic_energies_of_other_low_spins_over_this_one_eV": {"singlet": {"ωB97M-V": 0.15, "PBE0-D3(BJ)": 0.21, "r²SCAN-D4": 0.12, "B2GP-PLYP-D3(BJ)": 0.14, "note": "This is a mixture of spins (⟨S²⟩ is 0.69 in ωB97M-V), so the pure singlet's gap may differ much."}}, "starts_relaxed": {"by the learned potential": 52, "by DFT": 5}, "in_ωB97X-D3(BJ)": {"parts": [{"part": "Nb", "count": 1, "Hirshfeld_charge_e": 0.32, "Hirshfeld_spin": 1.87}, {"part": "NtBu", "count": 1, "distances_Å": {"Nb–N": 1.767}, "Hirshfeld_charge_e": -0.47, "Hirshfeld_spin": -0.02}, {"part": "Br", "count": 2, "distances_Å": {"Nb–Br": 2.573}, "Hirshfeld_charge_e": -0.42, "Hirshfeld_spin": 0.08}], "angles_degrees": {"Br–Nb–Br": [123], "Br–Nb–N": [119]}, "zero_point_energy_eV": 3.471, "atoms_Å": "Nb 0.000 0.000 0.000; C 0.871 3.586 -1.483; C -0.413 2.745 -1.596; C -1.594 3.518 -0.984; C -0.702 2.438 -3.076; N -0.230 1.513 -0.882; H 0.772 4.547 -2.020; H 1.091 3.792 -0.424; H 1.722 3.028 -1.905; H -2.511 2.911 -1.048; H -1.764 4.477 -1.505; H -1.398 3.720 0.080; H 0.134 1.866 -3.509; H -1.610 1.821 -3.159; H -0.845 3.363 -3.662; Br -0.829 -0.144 2.431; Br 1.147 -1.965 -1.202"}}], "notes_on_the_results": {"doubts": ["The triplet of NbBr2⁻ lies too close to its quintet to be sure of its spin.", "In ωB97M-V, Nb(NtBu)Br2⁻ at the neutral's structure is a mixture of spins (⟨S²⟩ is 0.47, against 0.00 for a pure singlet), and no energy is corrected for that."]}, "run_times": ["ωB97X-D3(BJ) relaxations of a neutral species, with its vibrations, and its single points in four functionals and with spin–orbit coupling, and its ions at that structure, its Hartree–Fock orbitals and its dipole in small fields, in PySCF, 2 runs (16 to 17 atoms): 2,171 to 3,077 s each on 8 vCPUs (AMD EPYC).", "search over the ions' shapes, conformers and spins, with the learned potential OrbMol-v2, 4 runs (3 to 17 atoms): 17 to 147 s each on 4 vCPUs (AMD EPYC).", "ωB97X-D3(BJ) relaxations of a cation, with its vibrations, and its single points in four functionals and with spin–orbit coupling, in PySCF, 2 runs (16 to 17 atoms): 1,350 to 2,538 s each on 8 vCPUs (AMD EPYC).", "ωB97X-D3(BJ) relaxations of an anion, with its vibrations, and its single points in four functionals and with spin–orbit coupling, in PySCF, 2 runs (16 to 17 atoms): 2,745 to 4,645 s each on 8 vCPUs (AMD EPYC).", "ωB97X-D3(BJ) relaxations of a neutral species, with its vibrations, and its single points in four functionals and with spin–orbit coupling, and its ions at that structure, its Hartree–Fock orbitals and its dipole in small fields, in PySCF, 3 runs (1 to 14 atoms): 18 to 1,155 s each on 4 vCPUs (AMD EPYC).", "ωB97X-D3(BJ) relaxations of a cation, with its vibrations, and its single points in four functionals and with spin–orbit coupling, in PySCF, 3 runs (1 to 14 atoms): 17 to 1,066 s each on 4 vCPUs (AMD EPYC).", "ωB97X-D3(BJ) relaxations of an anion, with its vibrations, and its single points in four functionals and with spin–orbit coupling, in PySCF, 3 runs (1 to 14 atoms): 22 to 1,276 s each on 4 vCPUs (AMD EPYC).", "search over shapes, conformers and spins, with the learned potential OrbMol-v2, 2 runs (14 to 16 atoms): 24 to 82 s each on 4 vCPUs (AMD EPYC).", "a repeat of two charges' ωB97M-V single points, for the orbital between them, in PySCF (17 atoms): 455 s on 8 vCPUs (Intel Xeon)."]}